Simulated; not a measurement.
{"film": "amorphous In–Ga oxide (In:Ga = 1:1)", "defect": "an oxygen vacancy", "method": "Plane-wave PAW DFT in VASP 6.6.1, with the potentials In_d, Ga_d_GW, Zn, O and H, at 450 eV, in a periodic amorphous cell of about 72 metal atoms, made self-consistent at the one k-point (¼, ¼, ¼). Each run begins with a rough one in PBEsol, which in a charged cell gives a BRMIX warning, as it starts from neutral atoms. Every run is a single point at a structure that r²SCAN relaxed in our DFT code, in a cell that a learned potential had quenched. A defect's structure is a minimum from a search about one site. It needn't be the lowest there, nor its charge the stable one. The cell has one defect for about 100 O, and a uniform background cancels any charge. Its O are matched to the perfect film's by the least movement, which also names any vacant site, and a distance from the defect is from the nearest of that site and its H. r²SCAN and LAK are meta-GGAs, and HSE06 is a screened hybrid. A shift is a core electron's binding energy, as XPS sees it, less its element's mean in the perfect cell. An initial-state shift has no hole, and is that of the depth of r²SCAN's 1s level, for the metals too. A shift with the hole comes from the cost in total energy of taking an electron from one atom's O 1s, In 3d, Ga 2p or Zn 2p shell and out of the cell, while the valence electrons relax, without spin, and the atoms and the other core electrons are held. That cost less the 1s level's depth is set against its mean over eight O, or two atoms of that metal, drawn at random from the perfect cell, and the difference is added to the initial-state shift. A defect's cell is aligned with the perfect one on the levels of the half of the atoms that lie furthest from the defect. The atoms described are any hydroxyl's O, the nearest metal to any H on metal and, where electrons are trapped, the nearby metal or pair of metals whose spheres gain most s electrons in r²SCAN. Beside an H, those must also match the metals that hold the electrons in our DFT code. If that leaves no O or no metal, the most changed one is added, which is that within 4 Å whose 1s level the defect moves most, up or down. In, Ga and Zn count as bonded to O within 2.65, 2.35 and 2.5 Å, and to H within 2.45, 2.2 and 2.25, and H to O within 1.3.", "film's_making": "The film is modelled by 8 cubic, periodic and stoichiometric cells of 180 atoms, with no surface and no hydrogen of their own. A learned potential cooled each from a melt, at 10 K/ps from 1,900 to 700 K, at no pressure. r²SCAN relaxed the cells to zero pressure, though a cube keeps a shear stress of about 1 GPa, and aged them: it put a vacancy (neutral, and +2) or a proton at each O, or a hydride beside each metal atom, relaxed, undid that and relaxed again, and kept any form that was over 0.04 eV lower with no O–O or metal–metal bond. A wider search can still find lower ones. A sputtered or ALD film isn't made so, and its structure may differ.", "known_errors": "An initial-state shift can have the wrong sign beside a defect: in our first 450 or so defects, r²SCAN's hole added 0.4 to 1.0 eV at a hydroxyl, and took 0.3 to 1.0 eV from a metal with trapped electrons, 0.2 ± 0.1 from a hydride's metal and 0.1 ± 0.2 from an O beside a vacancy. Beside a charged defect that was alone, with no free carriers, the shifts would be roughly 0.2 eV higher for each positive charge and lower for each negative one, which can be 100% of them, and that isn't added. The few drawn atoms leave the zero of the shifts with a hole unsure by about 0.04 eV, or 8% of a shift of 0.5 eV. In five defects' cells, a cutoff of 600 eV or four k-points moved r²SCAN's shifts by at most 0.01 eV, or 2% of their mean size. Between gases, such shifts were within about 5% of those of PySCF with all electrons, though each metal had only two or three gases. No larger cell was tried, and no second code has repeated a film.", "lab_check": "Against hydroxyls' measured O 1s shifts in eight crystalline hydroxides and oxyhydroxides, r²SCAN's were 14% (0.16 eV) off on average, mostly too small, which passes our bar of 25%. LAK's and HSE06's were 12% off. In amorphous InGaZnO₄, ZnGa₂O₄ and ZnAl₂O₄, seven separations of O 1s from a metal's line, less the same in that metal's own oxide, were 92% (0.23 eV) off in r²SCAN, which misses that bar, though the sources themselves scatter by 0.1 to 0.3 eV. The shifts of metal–metal bonds in GaSe and InSe had the right sign and were 33% too small, but are too few for a test. No shift at a vacancy or a hydride was checked.", "series": "XPS shifts: oxygen vacancies in amorphous In–Ga oxide (In:Ga = 1:1)", "cell": {"name": "cell 3, site 133", "atoms_with_no_defect": "In36 Ga36 O108", "side_Å": 13.2, "film's_density_g/cm³": 6.02}, "charge": "+2", "metals_about_the_vacant_site_in_the_perfect_film": "In2Ga", "atoms_within_4_Å_of_the_defect_or_described_below,_by_their_numbers_in_this_cell,_xyz_in_Å": "the vacant site: 0.00 0.00 0.00; O 77: 1.11 -0.86 1.68; In 26: 1.26 1.25 1.29; In 12: 0.83 -1.21 -1.63; Ga 41: -2.03 -1.02 0.24; O 159: -0.99 -1.96 -0.96; O 140: -2.39 0.65 -0.58; O 78: -1.69 -0.96 2.01; O 174: 0.63 2.89 0.03; O 143: -0.69 -0.04 -3.06; O 135: 2.50 -1.91 -0.48; O 92: 3.05 1.04 0.21; O 151: 2.12 0.18 -2.60; O 95: 0.15 1.83 2.88; Ga 52: 2.72 -1.69 1.31; Ga 61: -2.35 0.62 -2.48; In 24: -0.09 -2.20 2.91; Ga 43: 3.43 1.05 -1.60", "atoms": [{"line": "O 1s of atom 159", "is": "the most changed O within 4 Å", "neighbours_(and_how_many_O_each_metal_has)": "Ga at 1.84 Å (4 O), Ga at 1.92 Å (4 O), In at 2.09 Å (5 O)", "from_the_defect_Å": 2.4, "in_the_perfect_film": "Ga at 1.81 Å (4 O), Ga at 1.89 Å (5 O), In at 2.16 Å (6 O)", "moved_from_there_Å": 0.18, "initial-state_shift_in_r²SCAN_eV": 0.98, "of_which_the_change_from_the_perfect_film_eV": 1.07, "shift_with_the_hole_eV": {"r²SCAN": 1.06, "LAK": 1.09, "HSE06": 1.11}}, {"line": "In 3d of atom 12", "is": "the most changed metal within 4 Å", "neighbours": "O at 2.06, 2.09, 2.12, 2.15 and 2.39 Å; nearest metal In at 3.29 Å", "from_the_defect_Å": 2.2, "in_the_perfect_film": "O at 2.02, 2.09, 2.16, 2.19, 2.21 and 2.61 Å; nearest metal Ga at 3.05 Å", "moved_from_there_Å": 0.19, "initial-state_shift_in_r²SCAN_eV": 0.76, "of_which_the_change_from_the_perfect_film_eV": 0.96, "shift_with_the_hole_eV": {"r²SCAN": 0.66, "LAK": 0.67, "HSE06": 0.74}}], "other_atoms_within_4_Å": {"columns": "the atom (and its neighbours), its distance from the defect in Å, its initial-state shift in r²SCAN, and the change in that from the perfect film, in eV", "rows": ["O 77 (In2Ga, was In3Ga) 2.19 0.22 0.24", "In 26 (5 O, was 6 O) 2.20 0.16 0.43", "Ga 41 (4 O, was 5 O) 2.29 0.51 0.68", "O 140 (Ga3) 2.54 1.14 0.67", "O 78 (In2Ga) 2.80 0.36 0.46", "O 174 (InGa2) 2.96 0.06 0.42", "O 143 (In3Ga) 3.14 0.74 0.19", "O 135 (In2Ga) 3.19 0.21 0.20", "O 92 (In2Ga) 3.23 0.12 0.28", "O 151 (In3Ga) 3.36 0.64 0.04", "O 95 (In2Ga) 3.42 -0.34 -0.32", "Ga 52 (4 O) 3.46 0.25 0.08", "Ga 61 (4 O) 3.47 0.43 0.22", "In 24 (5 O) 3.65 0.19 0.12", "Ga 43 (4 O) 3.93 0.04 0.06"]}, "initial-state_shifts_in_r²SCAN_of_the_cell's_107_O": {"mean_change_from_the_perfect_film_of_the_10_within_4_Å_eV": 0.32, "greatest_eV": {"here": 1.14, "at_the_same_sites_in_the_perfect_film": 0.81}, "number_over_+0.8_eV": {"here": 2, "at_the_same_sites_in_the_perfect_film": 1}}, "rough_addition_to_the_shifts_beside_the_defect_if_it_were_alone,_with_no_background_or_free_carriers,_as_a_point_charge_in_the_film's_calculated_static_permittivity_eV": 0.39, "mean_seconds_for_one_hole_on_16_vCPUs,_with_the_last_two_starting_from_r²SCAN's_orbitals": {"the start in PBEsol": 382, "r²SCAN": 572, "LAK": 726, "HSE06": 3410}, "run_times": ["r²SCAN ground state, with core levels and field gradients, in VASP, 2 runs (179 to 180 atoms): 501 to 634 s each on 16 vCPUs (Intel Xeon).", "single points with a core hole in r²SCAN, then LAK, then HSE06, in VASP, 2 runs (179 atoms): 4,432 to 5,751 s each on 16 vCPUs (AMD EPYC).", "LAK ground state, with core levels and field gradients, in VASP (179 atoms): 732 s on 16 vCPUs (Intel Xeon).", "HSE06 ground state, with core levels and field gradients, in VASP (179 atoms): 3,224 s on 16 vCPUs (AMD EPYC)."]}